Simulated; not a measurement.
{"title": "SiCl₄(g) → SiCl₃* + Cl*, at two bonded surface atoms (bare Si and bare Si) on otherwise H-covered Si(110)", "sort": "dissociative adsorption", "process": "epitaxy on Si from the vapour, or its doping, pretreatment or contamination", "equation": "SiCl₄(g) → SiCl₃* + Cl*", "surface": "H-covered Si(110): unreconstructed. Each dangling bond bears H, except at the reacting site. The site is two bonded surface atoms (Si and Si), which are bare. What it costs to uncover a site isn't counted. In the equation, * marks a group on the surface.", "molecules": ["silicon tetrachloride"], "series": [{"series": "dissociative adsorption, as the reaction changes (crystal: Si; face: (110); cover of the other sites: H; at two bonded surface atoms (bare Si and bare Si))", "what_changes": "the reaction", "here": "SiCl₄(g) → SiCl₃* + Cl*"}, {"series": "dissociative adsorption, as the face changes (reaction: SiCl₄(g) → SiCl₃* + Cl*; crystal: Si; cover of the other sites: H)", "what_changes": "the face", "here": "(110), at two bonded surface atoms (bare Si and bare Si)"}, {"series": "dissociative adsorption, as the crystal changes (reaction: SiCl₄(g) → SiCl₃* + Cl*; face: (110); cover of the other sites: H; site: two bonded surface atoms)", "what_changes": "the crystal", "here": "Si, at two bonded surface atoms (bare Si and bare Si)"}, {"series": "dissociative adsorption, as the site changes (reaction: SiCl₄(g) → SiCl₃* + Cl*; crystal: Si; face: (110); cover of the other sites: H)", "what_changes": "the site", "here": "at two bonded surface atoms (bare Si and bare Si)"}], "method": {"slab": "The slab has 5 atomic layers, and was built at the bulk's r²SCAN+rVV10 lattice constants. Its lowest layer is held, as is the underside's ending of H. The top's reconstruction and cover were chosen, and weren't tested against others. For this record DFT relaxed all but the 24 held atoms of the slab's 82 (Si₆₀H₂₂), in a periodic cell of 11.53 by 10.87 Å at 90° (1.25 nm²) that is 27.5 Å high.", "dft": "Plane-wave PAW DFT in our DFT code, with a cutoff of 510 eV (around which the plane waves fade out), a 2×2 mesh of k-points shifted from Γ by 0.5 and 0.5 of a step, Gaussian smearing of 0.02 eV and a dipole correction. Each gas is one molecule in a box, at the same cutoff. Structures were converged on r²SCAN+rVV10's own forces, to 0.03 eV/Å unless a doubt says otherwise, by our optimiser, in which a learned potential only chooses the next point. Each energy is then a single point with a search for lower electronic states, magnetic ones included. The values in HSE06-D3(BJ), rev-vdW-DF2 and RPBE are such single points on r²SCAN+rVV10's structures, and not those methods' own minima or saddles. RPBE has no dispersion term, so can put a state that dispersion binds, as it does a large adsorbed molecule, far too high.", "search": "Paths were searched with the potential PET-MAD (PET-MAD-S 1.6, learned from r²SCAN without spin), with D3(BJ) added. From 2 choices of reacting atoms it relaxed 96 poses with the bonds half made, tried to climb from 2 of them to saddles, and drove the bonds from 10 other starts, and found 10 paths, repeats included. 2 of the lowest paths were then tried in DFT. The record gives one that runs downhill from the gas if there is one, and otherwise the lowest, preferring those without side reactions. Each saddle has a negative curvature in DFT, and was followed down on both sides. A lower path, or another reaction altogether, may exist. Any barrier between the gas and the path's start wasn't searched for in DFT.", "clusters": "A value “on a cluster” is the slab's in HSE06-D3(BJ), plus the named method's less HSE06-D3(BJ)'s on H12Cl4Si7, which is cut from each structure around the reacting atoms, with H on its 10 cut bonds. A gas is its own cluster. Those runs are our DFT code's, all-electron and scalar-relativistic, with the functionals in x2c-TZVPPall with added diffuse functions, and with no counterpoise correction. CCSD(T) is on restricted Hartree–Fock orbitals, with a frozen core and frozen natural orbitals, in x2c-TZVPPall, and MP2 adds the step to x2c-QZVPPall with diffuse functions, without extrapolating. Whatever the cluster leaves out, such as most of a molecule's binding by dispersion, stays the hybrid's. As a test of the cut, the change from r²SCAN+rVV10 to HSE06-D3(BJ) in the barrier differs by 0.01 eV between cluster and slab, or 2% of that value.", "zero_point_terms": "They are harmonic, from the vibrations of 13 atoms at and around the reacting bonds, with all the others held. Each is for r²SCAN+rVV10's own states, and needn't suit a method whose value is between others.", "warnings": "The optimiser's points go through the program's interface for dynamics, which can warn of a trajectory's energy whenever the search jumps to an unrelated structure. A real change of electronic state at a given structure shows against its single point, and is then listed as a doubt."}, "known_errors": ["This sort of step missed our check against measurements. Against 3 measured activation energies of hydrides' and HCl's sticking on Si(001) and Ge(001), with zero-point terms added and the lowest of our mechanisms for each, r²SCAN+rVV10 was off by 0.33 eV on average (98% of their mean size), and too low in each. On the same structures the error was 0.26 eV (77%) in HSE06-D3(BJ), 0.21 eV (62%) in rev-vdW-DF2, 0.19 eV (57%) in RPBE. An apparent activation energy of sticking is only a rough measure of the saddle's energy from the gas.", "In 94 random steps of this kind, a second search with two to four times the tries found a path more than 0.1 eV lower, or one with no barrier, in 6, where barriers averaged 1.0 eV. Six slower ones hadn't ended, and neither search can find a mechanism that wasn't among its routes.", "On our structures, mostly of non-metals, VASP's single points repeated 133 of r²SCAN+rVV10's barriers to 0.008 eV on average (1% of their mean size), and 159 reaction energies to 0.012 eV (1%). A finer k-mesh moved such values by under 0.01 eV on average (under 1%), and by 0.17 eV at most.", "Energies are electronic ones, extrapolated to no smearing, with no zero-point, thermal or entropy terms and no spin–orbit coupling. They hold for this slab and coverage, and the slab's size wasn't varied for this case."], "reacting_bonds": {"site_and_mechanism": "SiCl₃ goes to a surface Si atom and Cl to the other", "bonds_to_form": ["Si83–Si5", "Cl84–Si2"], "bonds_to_break": ["Si83–Cl84"]}, "outcome": "One saddle was found on the path.", "values": [{"quantity": "barrier", "definition": "The energy of the saddle less that of the path's start.", "eV": {"r²SCAN+rVV10": 0.38, "CCSD(T) on a cluster": 0.48, "HSE06-D3(BJ)": 0.35, "rev-vdW-DF2": 0.35, "RPBE": 0.62, "ωB97M-V on a cluster": 0.42}, "agreement": "The slab's 3 methods with dispersion span 0.03 eV, or 8% of r²SCAN+rVV10's value.", "zero_point_term_to_add_eV": {"r²SCAN+rVV10": 0.0}}, {"quantity": "saddle's energy from the gas", "definition": "The energy of the saddle less that of the reactants apart. It's negative where the saddle lies below the gas's level.", "eV": {"r²SCAN+rVV10": 0.02, "CCSD(T) on a cluster": 0.05, "HSE06-D3(BJ)": -0.17, "rev-vdW-DF2": -0.01, "RPBE": 0.83, "ωB97M-V on a cluster": -0.06}, "agreement": "The slab's 3 methods with dispersion lie on both sides of zero, and span 0.19 eV.", "zero_point_term_to_add_eV": {"r²SCAN+rVV10": 0.02}}, {"quantity": "reverse barrier", "definition": "The energy of the saddle less that of the path's end.", "eV": {"r²SCAN+rVV10": 2.28, "CCSD(T) on a cluster": 2.4, "HSE06-D3(BJ)": 2.3, "rev-vdW-DF2": 2.11, "RPBE": 1.92, "ωB97M-V on a cluster": 2.3}, "agreement": "The slab's 3 methods with dispersion span 0.19 eV, or 8% of r²SCAN+rVV10's value.", "zero_point_term_to_add_eV": {"r²SCAN+rVV10": -0.03}}, {"quantity": "largest rise", "definition": "Each method's own largest rise from one state to a later one, between the reactants and the products, among the states that it calculated. In r²SCAN+rVV10 it's from the path's start to the saddle.", "eV": {"r²SCAN+rVV10": 0.38, "CCSD(T) on a cluster": 0.48, "HSE06-D3(BJ)": 0.35, "rev-vdW-DF2": 0.35, "RPBE": 0.83, "ωB97M-V on a cluster": 0.42}, "agreement": "The slab's 3 methods with dispersion span 0.03 eV, or 8% of r²SCAN+rVV10's value.", "zero_point_term_to_add_eV": {"r²SCAN+rVV10": 0.0}}, {"quantity": "adsorption energy", "definition": "The energy of the path's start less that of the reactants apart. It's negative where the gas binds, before it reacts. Only places near the reacting sites were searched.", "eV": {"r²SCAN+rVV10": -0.35, "CCSD(T) on a cluster": -0.43, "HSE06-D3(BJ)": -0.52, "rev-vdW-DF2": -0.36, "RPBE": 0.21, "ωB97M-V on a cluster": -0.48}, "agreement": "The slab's 3 methods with dispersion agree on the sign, and span 0.17 eV, or 49% of r²SCAN+rVV10's value. RPBE, without dispersion, has the opposite sign to r²SCAN+rVV10.", "zero_point_term_to_add_eV": {"r²SCAN+rVV10": 0.01}}, {"quantity": "reaction energy", "definition": "The energy of the path's end less that of the reactants apart. It's negative where the step releases energy. The product is the minimum in which this path ends, and may not be the lowest.", "eV": {"r²SCAN+rVV10": -2.26, "CCSD(T) on a cluster": -2.35, "HSE06-D3(BJ)": -2.47, "rev-vdW-DF2": -2.12, "RPBE": -1.09, "ωB97M-V on a cluster": -2.37}, "agreement": "The slab's 3 methods with dispersion agree on the sign, and span 0.35 eV, or 15% of r²SCAN+rVV10's value. RPBE, without dispersion, has the same sign as r²SCAN+rVV10.", "zero_point_term_to_add_eV": {"r²SCAN+rVV10": 0.04}}], "rate_constants": {"about": "log₁₀ of rates in s⁻¹ over one saddle at one site, by harmonic transition-state theory. Each takes its method's energies, and r²SCAN+rVV10's quantum vibrations of the atoms that the zero-point terms cover, with those under 50 cm⁻¹ raised to that. The spread is that of the methods with dispersion. It isn't the whole error, since tunnelling, other paths, anharmonic motion and the other atoms' entropy are left out. None is given where a barrier is too low for the theory, or from a molecule that the method binds by under 3kT. They haven't been checked against measurements, and aren't rates of growth or etching.", "tables": [{"of": "From the gas over the saddle. It's for a free site and an ideal gas at 1 Torr, and holds while adsorbed molecules mostly desorb again. None is given where they would mostly fill the site.", "rates": [{"celsius": 400, "log10_per_second": {"r²SCAN+rVV10": 0.5, "CCSD(T) on a cluster": 0.3, "HSE06-D3(BJ)": 1.9, "rev-vdW-DF2": 0.7, "RPBE": -5.6, "ωB97M-V on a cluster": 1.1}, "spread_in_decades": 1.6}, {"celsius": 600, "log10_per_second": {"r²SCAN+rVV10": 0.8, "CCSD(T) on a cluster": 0.6, "HSE06-D3(BJ)": 1.9, "rev-vdW-DF2": 0.9, "RPBE": -3.9, "ωB97M-V on a cluster": 1.2}, "spread_in_decades": 1.3}, {"celsius": 800, "log10_per_second": {"r²SCAN+rVV10": 1.0, "CCSD(T) on a cluster": 0.8, "HSE06-D3(BJ)": 1.8, "rev-vdW-DF2": 1.1, "RPBE": -2.9, "ωB97M-V on a cluster": 1.3}, "spread_in_decades": 1.0}, {"celsius": 1000, "log10_per_second": {"r²SCAN+rVV10": 1.1, "CCSD(T) on a cluster": 1.0, "HSE06-D3(BJ)": 1.9, "rev-vdW-DF2": 1.2, "RPBE": -2.1, "ωB97M-V on a cluster": 1.4}, "spread_in_decades": 0.9}]}, {"of": "From the path's start over the saddle. The molecule can desorb instead, so this doesn't rank gases by how readily they react.", "rates": [{"celsius": 400, "log10_per_second": {"r²SCAN+rVV10": 9.0, "CCSD(T) on a cluster": 8.2, "HSE06-D3(BJ)": 9.1, "rev-vdW-DF2": 9.1, "RPBE": null, "ωB97M-V on a cluster": 8.7}, "spread_in_decades": 0.9}, {"celsius": 600, "log10_per_second": {"r²SCAN+rVV10": 9.6, "CCSD(T) on a cluster": 9.0, "HSE06-D3(BJ)": 9.7, "rev-vdW-DF2": 9.7, "RPBE": null, "ωB97M-V on a cluster": 9.4}, "spread_in_decades": 0.7}, {"celsius": 800, "log10_per_second": {"r²SCAN+rVV10": 10.0, "CCSD(T) on a cluster": 9.5, "HSE06-D3(BJ)": 10.1, "rev-vdW-DF2": 10.1, "RPBE": null, "ωB97M-V on a cluster": 9.8}, "spread_in_decades": 0.6}, {"celsius": 1000, "log10_per_second": {"r²SCAN+rVV10": 10.3, "CCSD(T) on a cluster": 9.9, "HSE06-D3(BJ)": 10.4, "rev-vdW-DF2": 10.4, "RPBE": null, "ωB97M-V on a cluster": 10.1}, "spread_in_decades": 0.5}]}, {"of": "Backwards from the path's end over the saddle.", "rates": [{"celsius": 400, "log10_per_second": {"r²SCAN+rVV10": -4.1, "CCSD(T) on a cluster": -5.0, "HSE06-D3(BJ)": -4.3, "rev-vdW-DF2": -2.8, "RPBE": -1.4, "ωB97M-V on a cluster": -4.3}, "spread_in_decades": 2.2}, {"celsius": 600, "log10_per_second": {"r²SCAN+rVV10": -0.2, "CCSD(T) on a cluster": -0.9, "HSE06-D3(BJ)": -0.3, "rev-vdW-DF2": 0.8, "RPBE": 1.9, "ωB97M-V on a cluster": -0.3}, "spread_in_decades": 1.7}, {"celsius": 800, "log10_per_second": {"r²SCAN+rVV10": 2.3, "CCSD(T) on a cluster": 1.7, "HSE06-D3(BJ)": 2.1, "rev-vdW-DF2": 3.1, "RPBE": 3.9, "ωB97M-V on a cluster": 2.1}, "spread_in_decades": 1.4}, {"celsius": 1000, "log10_per_second": {"r²SCAN+rVV10": 3.9, "CCSD(T) on a cluster": 3.5, "HSE06-D3(BJ)": 3.8, "rev-vdW-DF2": 4.6, "RPBE": 5.4, "ωB97M-V on a cluster": 3.8}, "spread_in_decades": 1.1}]}]}, "states": {"about": "All of these are r²SCAN+rVV10's, unless a key names another method. An atom's number is its place in the cell, and a bonded neighbour is any atom within about 1.3 times the sum of the covalent radii, which at a saddle can be a mere contact. Energies count from the surface before the step, with any arriving gas far away. An imaginary wavenumber is from DFT's curvature along a direction that the optimiser's model gave, so its size is a lower limit. Stiff vibrations are the harmonic ones above 1300 cm⁻¹, of the atoms around the reacting bonds alone. Bader's charges are left out where their basins were doubtful, and on a slab with covalent bonds between like atoms, where their signs can mislead. Löwdin's are on another scale, and are too positive by the electrons that their orbitals miss, as their mean shows. A slab's gap and edges are those of the whole thin slab at its k-points, surface states and underside included, so they aren't the material's own. Those points omit Γ, so they can overstate even the slab's gap, and serve only to compare states. Where a molecule has no bound empty level, its LUMO is a state of its box. The dipole is the whole cell's, and is positive where its positive end is on top.", "in_order": [{"state": "the surface before the step", "is": "a minimum", "stiff_vibrations_per_cm": [2136, 2160], "bonded_neighbours_Å": {"Si2": "Si5 2.28, Si4 2.37, Si14 2.41", "Si5": "Si2 2.28, Si17 2.32, Si3 2.34"}, "loewdin_charges_e": {"Si2": -0.14, "Si5": 0.22, "mean of all atoms": 0.04}, "gap_eV": {"r²SCAN+rVV10": 1.0, "HSE06-D3(BJ)": 1.41}, "band_edges_from_the_vacuum_eV": {"r²SCAN+rVV10": {"highest_filled": -5.14, "lowest_empty": -4.15}, "HSE06-D3(BJ)": {"highest_filled": -5.35, "lowest_empty": -3.94}}, "dipole_e_Å": -0.07}, {"state": "the arriving gas", "is": "a molecule of SiCl₄", "lengths_Å": {"Si83–Cl84": 2.02}, "bonded_neighbours_Å": {"Si83": "Cl84 2.02, Cl85 2.02, Cl86 2.02, Cl87 2.02", "Cl84": "Si83 2.02"}, "loewdin_charges_e": {"Si83": 1.19, "Cl84": -0.2, "mean of all atoms": 0.08}, "homo_lumo_gap_eV": {"r²SCAN+rVV10": 7.08, "HSE06-D3(BJ)": 7.89}}, {"state": "the path's start", "is": "a minimum", "energy_eV": -0.35, "lengths_Å": {"Si83–Si5": 4.3, "Cl84–Si2": 3.36, "Si83–Cl84": 2.04}, "stiff_vibrations_per_cm": [2139, 2168], "bonded_neighbours_Å": {"Si2": "Si5 2.28, Si14 2.33, Si4 2.34", "Si5": "Si2 2.28, Si3 2.38, Si17 2.41", "Si83": "Cl85 2.02, Cl87 2.02, Cl86 2.02, Cl84 2.04", "Cl84": "Si83 2.04"}, "loewdin_charges_e": {"Si2": 0.22, "Si5": -0.16, "Si83": 1.17, "Cl84": -0.19, "mean of all atoms": 0.04}, "gap_eV": {"r²SCAN+rVV10": 1.08, "HSE06-D3(BJ)": 1.49}, "dipole_e_Å": 0.04}, {"state": "the saddle", "is": "a saddle", "energy_eV": 0.02, "lengths_Å": {"Si83–Si5": 3.23, "Cl84–Si2": 2.4, "Si83–Cl84": 2.19}, "angles_deg": {"Cl84–Si83–Si5": 74, "Si83–Cl84–Si2": 105}, "imaginary_wavenumber_per_cm": 122, "stiff_vibrations_per_cm": [2143, 2178], "bonded_neighbours_Å": {"Si2": "Si5 2.30, Si14 2.34, Si4 2.35, Cl84 2.40", "Si5": "Si2 2.30, Si3 2.37, Si17 2.38", "Si83": "Cl85 2.02, Cl87 2.03, Cl86 2.06, Cl84 2.19", "Cl84": "Si83 2.19, Si2 2.40"}, "loewdin_charges_e": {"Si2": 0.27, "Si5": -0.22, "Si83": 1.08, "Cl84": -0.07, "mean of all atoms": 0.04}, "gap_eV": {"r²SCAN+rVV10": 1.69, "HSE06-D3(BJ)": 2.11}, "dipole_e_Å": -0.01}, {"state": "the path's end", "is": "a minimum", "energy_eV": -2.26, "lengths_Å": {"Si83–Si5": 2.4, "Cl84–Si2": 2.09, "Si83–Cl84": 3.87}, "stiff_vibrations_per_cm": [2180, 2191], "bonded_neighbours_Å": {"Si2": "Cl84 2.09, Si4 2.35, Si14 2.35, Si5 2.36", "Si5": "Si2 2.36, Si3 2.36, Si17 2.39, Si83 2.40", "Si83": "Cl87 2.05, Cl85 2.05, Cl86 2.05, Si5 2.40", "Cl84": "Si2 2.09"}, "loewdin_charges_e": {"Si2": 0.37, "Si5": -0.05, "Si83": 0.91, "Cl84": -0.24, "mean of all atoms": 0.04}, "gap_eV": {"r²SCAN+rVV10": 2.06, "HSE06-D3(BJ)": 2.49}, "dipole_e_Å": -0.3}]}, "structures": {"about": "Positions in Å of the reacting groups and the atoms that hold them, with the vacuum along +z. The slab is periodic in its plane, so two bonded atoms may be printed a cell apart. The minima and saddles are r²SCAN+rVV10's.", "the path's start": "Si2 4.05 1.74 14.48; Si3 7.66 1.41 14.86; Si4 1.97 2.75 14.81; Si5 5.86 2.93 15.19; Si14 3.87 -0.04 12.98; Si17 5.72 4.02 13.05; Si83 4.26 1.38 18.87; Cl84 3.41 0.24 17.41; Cl85 3.65 3.30 18.67; Cl86 3.67 0.66 20.66; Cl87 6.27 1.27 18.72", "the saddle": "Si2 3.95 1.61 14.62; Si3 7.62 1.39 14.84; Si4 1.90 2.73 14.82; Si5 5.81 2.88 15.11; Si14 3.84 -0.05 12.97; Si17 5.77 4.06 13.05; Si83 4.90 2.07 18.10; Cl84 4.05 0.55 16.77; Cl85 3.93 3.84 18.16; Cl86 4.25 1.10 19.79; Cl87 6.91 2.10 18.36", "the path's end": "Si2 3.82 1.40 14.86; Si3 7.68 1.35 14.89; Si4 1.88 2.73 14.85; Si5 5.76 2.72 15.00; Si14 3.85 -0.01 12.97; Si17 5.76 4.10 13.04; Si83 5.65 3.45 17.28; Cl84 3.82 0.12 16.52; Cl85 3.76 3.27 18.05; Cl86 6.84 2.15 18.33; Cl87 6.23 5.33 17.86"}, "run_times": ["relaxations with the learned potential PET-MAD and D3(BJ) (82 atoms): 29 s on 8 vCPUs (AMD EPYC).", "search for the step's paths with the learned potential PET-MAD and D3(BJ) (87 atoms): 638 s on 16 vCPUs (Intel Xeon).", "r²SCAN+rVV10 relaxation in our DFT code, with the learned potential PET-MAD choosing the steps, 2 runs (82 to 87 atoms): 39 to 77 s each on 16 vCPUs (AMD EPYC).", "r²SCAN+rVV10 single point in our DFT code, with a search for lower electronic states, 5 runs (82 to 87 atoms): 81 to 178 s each on 16 vCPUs (AMD EPYC, Intel Xeon).", "r²SCAN+rVV10 relaxation of a molecule in our DFT code, with the learned potential PET-MAD choosing the steps (5 atoms): 13 s on 8 vCPUs (AMD EPYC).", "r²SCAN+rVV10 single point of a molecule in our DFT code, with a search for lower electronic states (5 atoms): 20 s on 8 vCPUs (AMD EPYC).", "r²SCAN+rVV10 search for saddles and their ends in our DFT code, with the learned potential PET-MAD choosing the steps (87 atoms): 516 s on 16 vCPUs (AMD EPYC).", "rev-vdW-DF2 single point of a molecule in our DFT code, with a search for lower electronic states (5 atoms): 12 s on 8 vCPUs (AMD EPYC).", "RPBE single point of a molecule in our DFT code, with a search for lower electronic states (5 atoms): 16 s on 8 vCPUs (Intel Xeon).", "HSE06-D3(BJ) single point of a molecule in our DFT code, with a search for lower electronic states (5 atoms): 14 s on 8 vCPUs (AMD EPYC).", "rev-vdW-DF2 single point in our DFT code, with a search for lower electronic states (82 atoms): 45 s on 16 vCPUs (AMD EPYC).", "RPBE single point in our DFT code, with a search for lower electronic states (82 atoms): 38 s on 16 vCPUs (AMD EPYC).", "HSE06-D3(BJ) single point in our DFT code, with a search for lower electronic states (82 atoms): 13 s on one H200.", "rev-vdW-DF2 single points on 3 structures in our DFT code, with a search for lower electronic states (87 atoms): 183 s on 16 vCPUs (AMD EPYC).", "RPBE single points on 3 structures in our DFT code, with a search for lower electronic states (87 atoms): 244 s on 16 vCPUs (AMD EPYC).", "HSE06-D3(BJ) single points on 3 structures in our DFT code, with a search for lower electronic states (87 atoms): 64 s on one H200.", "r²SCAN+rVV10 force constants by finite differences in our DFT code, 4 runs (82 to 87 atoms): 237 to 876 s each on 16 vCPUs (AMD EPYC).", "r²SCAN+rVV10 force constants by finite differences in our DFT code (5 atoms): 76 s on 8 vCPUs (AMD EPYC).", "single points of a molecule or a capped cluster in HSE06-D3(BJ), ωB97M-V, r²SCAN+rVV10, in a triple-zeta basis, in our DFT code, 5 runs (5 to 23 atoms): 7 to 53 s each on 8 vCPUs (AMD EPYC, Intel Xeon).", "CCSD(T) of a molecule or a capped cluster in a triple-zeta basis, with MP2 in a quadruple-zeta one, in our DFT code (18 atoms): 57 s on 16 vCPUs (AMD EPYC).", "CCSD(T) of a molecule or a capped cluster in a triple-zeta basis, with MP2 in a quadruple-zeta one, in our DFT code (5 atoms): 24 s on 8 vCPUs (Intel Xeon).", "CCSD(T) of a molecule or a capped cluster in a triple-zeta basis, with MP2 in a quadruple-zeta one, in our DFT code, 3 runs (23 atoms): 137 to 166 s each on 32 vCPUs (AMD EPYC, Intel Xeon)."]}